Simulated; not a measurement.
{"formula": "Ca4PuH10", "space_group": "R-3m", "property": "band gap", "method": {"name": "HSE06, without phonons or spin–orbit coupling", "program": "dft", "known_error": "In our tests HSE06 closed several narrow gaps, of up to 0.3 eV, and an optical one of 0.75 eV. A zero can also be false where the real crystal has a lower symmetry."}, "notes": ["The run keeps the crystal's symmetry, so it could miss a gap that needs orbitals or charges to order.", "The remaining notes are on the crystal's structure and ground state.", "A partly filled 5f shell has several states in r²SCAN, and a calculation can end in one that is up to 0.1 eV per atom above the lowest, with another gap and another ranking of the magnetic orders. In our tests, r²SCAN's volumes for metals with moments on plutonium ran from 6% too small to 10% too large.", "The ground state's moments on plutonium are the spins alone, without the orbital moments that spin–orbit coupling brings. The real moments on plutonium, and their order, may be quite different, and in many such metals they vanish.", "DFT can miss strong correlation in the 5f bands of plutonium, so the real states at the Fermi level may be quite different.", "r²SCAN can give a metal moments that are too large, or that the real one lacks, and can choose the wrong order."], "caution": "The crystal's structure or ground state is in some doubt; see the notes after the results.", "values": {"band_gap_eV": 0.0}, "structure": {"cell": {"a": 3.798, "c": 47.14}, "sites": [["Ca", "6c", 0, 0, 0.2], ["Ca", "6c", 0, 0, 0.4001], ["Pu", "3a", 0, 0, 0], ["H", "6c", 0, 0, 0.0488], ["H", "6c", 0, 0, 0.1502], ["H", "6c", 0, 0, 0.2497], ["H", "6c", 0, 0, 0.3499], ["H", "6c", 0, 0, 0.4498]], "relaxed_in": "r²SCAN", "starting_structure": "a calculated one from the Alexandria database"}, "ground_state": {"method": "r²SCAN", "program": "dft", "energy_above_hull_meV_per_atom": 23, "band_gap_eV": 0.0, "band_gap_with_spin_orbit_eV": 0.0, "magnetic_order": "ferromagnetic", "kind_of_order_is_decided_in_this_method": false}, "notes_on_the_results": {"notes": ["The valence and conduction bands overlap, by at least 0.41 eV.", "It isn't counted as a half-metal in HSE06: the minority spin has a gap of 1.16 eV, but the Fermi level lies at or beyond its upper edge.", "The remaining notes are on the crystal's structure and ground state.", "The magnetic order is undecided, since the lowest states are too close to rank with confidence.", "Spin–orbit coupling takes the ground state's density of states at the Fermi level from 0.04 to 0.09 per eV per atom."]}, "run_times": {"this_property": ["HSE06 single point with band energies, 2 runs (15 atoms, 100 k-points, bands at 3 k-points, spin-polarised): 80 to 82 s each on 16 vCPUs (AMD EPYC).", "PBEsol+U single point, 3 runs (15 atoms, 16 k-points, spin-polarised): 2 to 3 s each on 4 vCPUs (AMD EPYC), summing to 7 s.", "PBEsol+U search for the lowest filling of the orbitals (15 atoms, 16 k-points, spin-polarised, light settings): 3 s on 4 vCPUs (AMD EPYC).", "Together these used 44 vCPU-minutes."]}}